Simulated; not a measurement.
{"formula": "Bi2OS2", "space_group": "Cmc2_1", "property": "effective masses", "method": {"name": "r²SCAN without spin–orbit coupling or phonons, as the bare bands' conductivity masses, averaged over each edge's carriers at 300 K", "program": "The DFT code and BoltzTraP2 26.3.1", "known_error": "Without spin–orbit coupling, masses in compounds of Tl, Pb, Bi, Po or At can be far off, and in our tests on two lead chalcogenides were about four times the measured ones or more."}, "notes": ["A carrier's mass is the harmonic mean over directions.", "The distance to the next band is the least at one k-point, among the states within 0.1 eV of the edge.", "Spin–orbit coupling on its heavy atoms can change the masses markedly.", "Coordinates of k are in the reciprocal axes of the conventional cell.", "The remaining notes are on the crystal's structure and ground state.", "Without spin–orbit coupling, the gap in r²SCAN of a compound of Pb, Bi or Po can be far wider than the real one, as it is in PbTe and Bi₂Te₃.", "With spin–orbit coupling a gap in r²SCAN is usually too narrow, so it needn't be nearer the real one than the gap without."], "caution": "The crystal's structure or ground state is in some doubt; see the notes after the results.", "structure": {"cell": {"a": 3.924, "b": 15.401, "c": 7.515}, "sites": [["Bi", "4a", 0, 0.0577, 0], ["Bi", "4a", 0, 0.3298, 0.1389], ["O", "4a", 0, 0.1005, 0.7203], ["S", "4a", 0, 0.2989, 0.5002], ["S", "4a", 0, 0.4545, 0.8685]], "relaxed_in": "r²SCAN", "starting_structure": "a calculated one from the Alexandria database"}, "values": {"electron_mass_mₑ": 0.5, "electron_masses_by_direction_mₑ": {"along a": 0.26, "along b": 0.82, "along c": 1.2}, "electron_density_of_states_mass_mₑ": 0.88, "effective_density_of_conduction_states_at_300_K_per_cm3": 2.1e+19, "conduction_bottom_at": "near k = (0, 0.67, 0)", "distance_to_the_next_conduction_band_eV": 0.16, "hole_mass_mₑ": 0.68, "hole_masses_by_direction_mₑ": {"along b": 0.56, "along c": 0.69, "along a": 0.84}, "hole_density_of_states_mass_mₑ": 1.1, "effective_density_of_valence_states_at_300_K_per_cm3": 2.7e+19, "valence_top_at": "near k = (0.38, 1, 0)", "distance_to_the_next_valence_band_eV": 0.32}, "ground_state": {"method": "r²SCAN", "program": "dft", "energy_above_hull_meV_per_atom": 33, "magnetic_order": "none"}, "notes_on_the_results": {"notes": ["The remaining notes are on the crystal's structure and ground state.", "The crystal lies 33 meV per atom above another structure of this formula, one from the Materials Project in space group P4/nmm."]}, "run_times": {"this_property": ["r²SCAN single point with band energies, 2 runs (10 atoms, 48 k-points): 9 s (bands at 2 k-points) and 22 s (bands at 64 k-points) on 4 vCPUs (AMD EPYC).", "r²SCAN single point with band energies, 5 runs (10 atoms, 48 k-points): from 12 s (bands at 245 k-points) to 16 s (bands at 320 k-points) on 16 vCPUs, summing to 71 s.", "BoltzTraP2, band interpolation and Boltzmann transport (10 atoms, 4 bands, 808 irreducible k-points): 23 s on 4 vCPUs (Intel Xeon).", "Together these used 23 vCPU-minutes."]}}